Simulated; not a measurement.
{"material": "MnSb on Ga₂AsSb(001)", "family": "semiconductors under one contact", "design": {"semiconductor": "Ga2AsSb", "face": "(001)", "contact": "MnSb"}, "method": "Our DFT code. The contact is strained by up to 7% to fit the semiconductor's face, in up to eight orientations. For each, the learned potential PET-MAD searches where the two crystals end and how their outer atoms lie. Cells are ranked by its interface energy plus its energy for straining 1 nm of the contact. The lowest four, of those within 0.4 J/m² of the lowest, are relaxed in r²SCAN with PAW at 480 eV. Each alternates semiconductor and contact, with no vacuum and two interfaces, which are searched separately. Unless the face is polar, its barrier is the mean of the two. The electrostatic potential in the semiconductor's middle places the bulk's HSE06 band edges against r²SCAN's Fermi level, and the result is the mean over the cells. A cell's k-mesh is shifted to leave out the zone's centre and its other high-symmetry points, so that r²SCAN's narrow gap holds the Fermi level back less. VASP supplied the edges' small steps from the k-mesh to the true extrema, and the valence edge's rise by spin–orbit coupling.", "check_against_measurements": {"summary": "The calculated electron barriers were compared with 84 published values, for cleanly laid metals and a few silicides on 16 semiconductors, and their difference between two semiconductors under one contact was 0.42 eV off (root mean square), or 0.38 eV without two partly finished cases. Diamond, SiC, GaN and ZnO were then set aside, as their barriers had been 0.6 to 1.2 eV off in separate checks of changing the contact, and on the other eleven it was 0.30 eV off, against 0.58 eV for predicting none, with barriers that were 0.16 eV too low on average, and nearly 0.4 eV on ZnS, ZnTe and CdTe. The difference between two contacts on one III–V crystal was worse than predicting none, and so was that between two nitrides or other such compounds on Si or Ge. On Ge, counting a later comparison, six of the seven contacts that were calculated under 0.35 eV measure 0.49 to 0.60. The ordered alloys, InAs, GaSb, AlSb, AlP, BP, BAs, BeTe, CdSe, the polar faces of CdS, compound contacts on any of these but Si and Ge, hole barriers, interface energies and the effect of changing the face are unchecked.", "properties": {"electron barrier": {"bar": "missed, with an error in a change of 0.42 eV, against a bar of 0.40 and 1.50 for predicting no change, once two partly finished cases are counted", "least_change_taken_as_resolved": "0.45 eV"}}, "failed": {"a barrier's change between two contacts on one III–V crystal": "an error in a change of 0.22 eV, against a bar of 0.40 and 0.17 for predicting no change", "a barrier's change between two nitrides or other such compounds on Si or Ge": "an error in a change of 0.36 eV, against a bar of 0.40 and 0.26 for predicting no change"}}, "no_result": "1 of its 1 cells gave no result, as their electrons didn't reach self-consistency, their distances or energies were impossible, or their runs were lost.", "run_times": ["structure search with the learned potential PET-MAD, 2 runs (116 to 146 atoms): 612 to 774 s each on 16 vCPUs (AMD EPYC)."]}